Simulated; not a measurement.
{"material": "amorphous Hf₆₀Al₁₉Zr₁₆Ti₅ oxide", "nominal_atomic_percent": {"Al": 6.54, "Hf": 20.65, "O": 65.58, "Ti": 1.72, "Zr": 5.51}, "how_its_cells_were_made": "The learned potential PET-MAD-S 1.6 cooled 6 melts of about 99 atoms (starting temperature 3900 to 4400 K) at 85 to 290 K/ps, with its pressure corrected to DFT's, to 45% of their starting temperature, and then to 300 K in a few ps. VASP, in r²SCAN+rVV10 without spin, then relaxed each glass's atoms and volume at 0 K. Springs kept the hot anions from pairing. So fast a quench leaves more disorder than a real glass has, and the composition may really crystallise or unmix.", "cell": "Number 5 of 6. One cell's values scatter about the glass's.", "atoms_in_the_cell": {"Al": 6, "Hf": 21, "O": 65, "Ti": 2, "Zr": 5}, "structure": {"method": "A learned potential's quench, last relaxed in r²SCAN+rVV10 by our DFT code.", "cubic_cell_side_angstrom": 10.523, "positions_angstrom": {"Al": [[7.22, 2.17, 9.0], [5.04, 6.26, 5.01], [2.33, 2.53, 6.98], [10.11, 1.48, 9.08], [6.42, 5.24, 8.21], [0.31, 0.91, 1.13]], "Hf": [[7.54, 1.56, 1.38], [1.25, 6.02, 7.36], [6.12, 6.55, 0.23], [8.84, 3.84, 6.58], [5.07, 3.49, 0.56], [4.55, 9.6, 0.86], [5.2, 1.05, 3.54], [2.99, 9.18, 5.82], [5.26, 3.35, 6.27], [10.25, 9.09, 3.36], [4.72, 0.54, 8.64], [8.9, 7.69, 6.16], [6.94, 8.57, 3.18], [2.87, 4.34, 4.35], [0.65, 9.11, 8.75], [4.72, 7.63, 7.84], [9.69, 7.22, 0.72], [1.39, 3.9, 1.11], [7.0, 4.54, 3.31], [9.35, 1.99, 3.82], [2.39, 7.22, 2.69]], "O": [[6.5, 6.84, 4.17], [5.87, 2.61, 2.28], [3.43, 2.53, 3.64], [5.4, 5.69, 6.82], [3.44, 10.35, 9.89], [6.8, 0.78, 7.83], [3.75, 0.3, 2.28], [3.15, 3.2, 0.59], [0.89, 1.92, 7.83], [5.89, 9.73, 4.44], [7.56, 3.28, 10.51], [3.18, 3.95, 6.32], [4.33, 7.4, 9.86], [1.33, 4.71, 3.01], [4.18, 7.57, 5.83], [8.73, 8.49, 2.09], [5.65, 1.81, 10.05], [2.58, 5.76, 1.1], [7.51, 1.15, 3.84], [5.4, 4.93, 9.68], [0.93, 2.19, 2.33], [8.59, 5.71, 2.98], [4.55, 9.55, 7.3], [8.93, 5.79, 5.77], [8.36, 3.18, 2.52], [7.24, 3.82, 5.3], [1.02, 10.12, 2.12], [3.55, 0.26, 4.89], [3.87, 1.98, 7.57], [6.5, 7.06, 8.71], [10.52, 2.67, 10.49], [0.38, 7.22, 2.43], [9.28, 0.77, 2.02], [3.62, 6.18, 3.8], [10.36, 7.57, 7.53], [1.0, 7.72, 10.21], [8.99, 1.57, 5.92], [5.67, 1.59, 5.51], [8.89, 2.64, 8.37], [7.5, 8.95, 6.99], [8.11, 6.13, 0.15], [5.84, 5.12, 1.69], [1.55, 1.93, 5.5], [5.96, 9.57, 9.76], [3.14, 8.3, 1.34], [8.24, 0.85, 10.02], [0.01, 5.29, 0.39], [2.03, 8.74, 4.08], [2.5, 7.78, 7.93], [0.13, 0.31, 4.45], [8.45, 9.21, 4.64], [5.82, 7.98, 1.6], [6.28, 10.49, 1.91], [1.45, 5.6, 5.44], [8.16, 5.15, 8.14], [9.95, 3.7, 4.79], [2.36, 5.39, 8.94], [9.25, 8.58, 9.76], [5.03, 4.47, 4.51], [1.39, 9.89, 6.86], [9.7, 10.49, 7.89], [10.33, 7.65, 4.8], [6.42, 3.4, 7.86], [10.52, 4.58, 7.83], [0.51, 0.21, 10.03]], "Ti": [[2.61, 6.74, 10.11], [0.24, 0.8, 6.38]], "Zr": [[7.22, 0.21, 5.75], [7.76, 9.63, 8.93], [2.13, 0.84, 3.52], [10.24, 5.65, 4.07], [9.16, 4.36, 9.73]]}}, "density": {"method": "The volume that VASP's r²SCAN+rVV10 gave after the learned potential's quench.", "known_error": "It was 4% from the measured density (root mean square) in 45 oxide glasses and dense films.", "g_per_cm3": 7.84}, "thermal_conductivity": {"method": "Calculated by the harmonic theory of Allen and Feldman, in r²SCAN+rVV10 without spin, by our plane-wave PAW DFT code. That relaxed the cell's atoms again at its volume, to 0.003 eV/Å, and found its force constants by perturbation theory, at 500 eV and Γ. They were interpolated to 4×4×4 wavevectors, with the long-ranged forces of the Born charges. A mode's diffusivity sums its couplings to the others by the heat flux, and we gave that sum's delta function a Gaussian's standard deviation of 1.2 meV, which is four spacings of the lower half of the modes. The modes have Bose–Einstein statistics, and the structure is frozen at every temperature. Anharmonicity, the long free paths of sound waves, any electrons' heat and a film's interfaces are left out.", "known_error": "It usually reads low, and it failed its check on films. For about 55 bulk oxide glasses at room temperature, it gave a median 0.8 of the measured value, and 0.65 to 1.1 for eight in ten. About a quarter of those were measured as diffusivities, which we multiplied by our own heat capacities. For 19 oxide and nitride films the median was 0.8 too, but that range was 0.5 to 1.6, and it predicted the changes between one laboratory's films no better than assuming none. In–Zn and In–Ga–Zn oxides read 0.45 to 0.75, and no oxide of Hf or Zr could be checked. Other temperatures are nearly unchecked, and the cold values can be much lower still, as Si₃N₄'s was at 100 K.", "at_300_k_w_per_m_k": 0.88, "along_x_y_and_z_at_300_k_w_per_m_k": [0.847, 0.865, 0.927], "by_temperature_w_per_m_k": {"100 K": 0.395, "150 K": 0.567, "200 K": 0.703, "250 K": 0.805, "300 K": 0.88, "400 K": 0.975, "500 K": 1.03, "600 K": 1.06}}, "dielectric_response": {"method": "Perturbation theory in r²SCAN+rVV10 by our DFT code, on a shifted 2×2×2 mesh, with the ions' part from the harmonic modes at Γ. One soft mode can dominate that part in a cell.", "known_error": "These weren't themselves checked against measurements. In 356 oxide cells both constants were a median 2% above those of a method in VASP, whose static constant erred by about 25% against measured oxides. That one was 1.6 to 1.8 times too high for five of nine films with much La or Zr, and only 0.4 to 0.6 of the four highest measured constants, those of Nb₂O₅, SrTa₂O₆, LaLuO₃ and a bismuth borate.", "electronic_dielectric_constant": 4.31, "static_dielectric_constant": 18.5, "mean_born_charges_e": {"Al": 3.01, "Hf": 4.93, "O": -2.4, "Ti": 4.55, "Zr": 5.02}}, "notes_on_the_results": {"remarks": ["1 of the 6 melts showed Bragg peaks at first, and ended amorphous only when cooled again, faster."]}, "run_times": ["r²SCAN+rVV10 relaxation, perturbation theory with a field and Allen–Feldman sums in our DFT code (99 atoms): 700 s on 16 vCPUs (AMD EPYC)."]}